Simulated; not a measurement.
{"formula": "LaP7", "space_group": "P2_1/c", "property": "band gap", "method": {"name": "HSE06, without phonons or spin–orbit coupling, but for the values that name the coupling", "program": "dft", "known_error": "In our tests on 150 semiconductors to which it gave 1 to 4 eV, HSE06 missed the measured gap by 0.3 eV on average, and was up to about 1 eV too narrow in ionic ones."}, "notes": ["HSE06's band edges were sought on its k-mesh, at points where the ground state's bands lie at or near their edges, and where its own levels pointed to a narrower gap. So a place that symmetry doesn't fix is usually taken from those bands, and is only rough.", "Coordinates of k are in the reciprocal axes of the conventional cell."], "structure": {"cell": {"a": 7.047, "b": 11.763, "c": 10.342, "beta": 129.55}, "sites": [["La", "4e", 0.1136, 0.1511, 0.2159], ["P", "4e", 0.1629, 0.0113, 0.5089], ["P", "4e", 0.2682, 0.6002, 0.6802], ["P", "4e", 0.2874, 0.7195, 0.2493], ["P", "4e", 0.2966, 0.6613, 0.0493], ["P", "4e", 0.3146, 0.0353, 0.9094], ["P", "4e", 0.3163, 0.189, 0.0286], ["P", "4e", 0.3621, 0.1136, 0.7375]], "relaxed_in": "r²SCAN", "starting_structure": "a calculated one from the Materials Project"}, "values": {"band_gap_eV": 1.44, "gap_type": "indirect", "valence_top_at": "near k = (0.23, 0.4, 0.17)", "conduction_bottom_at": "zone-boundary point k = (0.5, 0, 0)", "least_direct_gap_eV": 1.58, "least_direct_gap_at": "near k = (0.44, 0.07, 0.04)", "band_gap_with_spin_orbit_eV": 1.44}, "ground_state": {"method": "r²SCAN", "program": "dft", "energy_above_hull_meV_per_atom": 0, "band_gap_eV": 1.05, "magnetic_order": "none"}, "notes_on_the_results": {"notes": ["Spin–orbit coupling doesn't change the gap in r²SCAN on this structure, and so is taken not to change HSE06's."]}, "run_times": {"this_property": ["HSE06 single point with band energies (32 atoms, 24 k-points, bands at 3 k-points): 39 s on 32 vCPUs (AMD EPYC).", "r²SCAN+SOC single point with band energies (32 atoms, 18 k-points, with a search for the band edges over many further k-points): 35 s on 16 vCPUs (AMD EPYC).", "Together these used 30 vCPU-minutes.", "Of these, the runs added for a study of the band edges with spin–orbit coupling (methods run: r²SCAN+SOC) used 9.3 vCPU-minutes.", "A calculation may also rest on runs that weren't added for it."]}}